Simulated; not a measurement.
{"formula": "LaCu2In", "space_group": "Fm-3m", "property": "phonon spectrum", "method": {"name": "harmonic phonons by finite displacements in r²SCAN", "program": "The DFT code for the forces and phonopy 4.13 for the interpolation, with our own scripts for the force constants and sums", "known_error": "In our tests on crystals that r²SCAN makes metals without moments, the entropy at 298 K was typically 2% from the measured one and at worst 13% too low (13 crystals), the highest optical frequency at Γ, without any longitudinal shift, typically 4% and at worst 14% (14), and the zone's boundary wasn't tested."}, "notes": ["The force constants are from frozen waves at 6 distinct wavevectors, on a superlattice that is at least 13 Å across. The softest waves were calculated again with more k-points.", "The electrons are smeared by 0.15 eV, which weakens any anomaly that comes from the Fermi surface.", "The sums over the modes are given whether or not the crystal survives to each temperature, and leave out anharmonicity, thermal expansion and the electrons' part.", "The k-points can move a metal's low modes far: in our tests a denser mesh raised one by half in one metal, and made a large imaginary one real in another.", "An instability that the Fermi surface causes between the calculated wavevectors could be missed, as could a weak one to a uniform strain.", "The Debye temperature is that of a Debye spectrum with the same mean frequency, and can lie far from the usual one, which rests on the sound waves.", "The dispersion's lines are in the reciprocal axes of the conventional cell, and run from Γ up to the wave that doubles the primitive cell. A point with * is interpolated, which is least sure for the lowest branches, and can make a real mode imaginary.", "The remaining notes are on the crystal's structure and ground state.", "A real form can lie above another if it is made at high pressure or temperature. DFT can also misrank two forms, as r²SCAN puts rutile above anatase, and hcp Co above bcc."], "caution": "Some of these results are doubtful; see the notes after them.", "structure": {"cell": {"a": 6.852}, "sites": [["La", "4a", 0, 0, 0], ["Cu", "8c", 0.25, 0.25, 0.25], ["In", "4b", 0.5, 0.5, 0.5]], "relaxed_in": "r²SCAN", "starting_structure": "a measured one from the Crystallography Open Database"}, "values": {"has_imaginary_modes": null, "highest_frequency_cm-1": 154, "optical_frequencies_at_gamma_cm-1": [80, 80, 80, 103, 103, 103, 152, 152, 152], "frequencies_at_zone_boundary_cm-1": {"X": [7, 7, 80, 86, 92, 92, 94, 98, 98, 140, 153, 153], "L": [56, 56, 72, 83, 83, 85, 108, 108, 108, 144, 149, 149]}, "dispersion_cm-1": {"(ζ, 0, 0)": {"ζ = 0": [0, 0, 0, 80, 80, 80, 103, 103, 103, 152, 152, 152], "ζ = 1/4*": [16, 16, 49, 78, 78, 86, 104, 104, 104, 147, 153, 153], "ζ = 1/2": [23, 23, 77, 77, 80, 94, 101, 105, 105, 139, 154, 154], "ζ = 3/4*": [16, 16, 84, 84, 87, 88, 95, 103, 103, 139, 154, 154], "ζ = 1": [7, 7, 80, 86, 92, 92, 94, 98, 98, 140, 153, 153]}, "(ζ, ζ, 0)": {"ζ = 0": [0, 0, 0, 80, 80, 80, 103, 103, 103, 152, 152, 152], "ζ = 1/4*": [27, 40, 53, 79, 82, 85, 104, 105, 105, 146, 150, 152], "ζ = 1/2": [49, 49, 55, 90, 90, 91, 103, 104, 106, 141, 147, 148], "ζ = 3/4*": [31, 39, 66, 78, 94, 95, 96, 99, 105, 144, 149, 150], "ζ = 1": [7, 7, 80, 86, 92, 92, 94, 98, 98, 140, 153, 153]}, "(ζ, ζ, ζ)": {"ζ = 0": [0, 0, 0, 80, 80, 80, 103, 103, 103, 152, 152, 152], "ζ = 1/8*": [23, 23, 36, 79, 81, 81, 104, 104, 104, 150, 152, 152], "ζ = 1/4*": [41, 41, 61, 82, 82, 85, 104, 106, 106, 144, 151, 151], "ζ = 3/8*": [52, 52, 68, 82, 82, 94, 102, 107, 107, 142, 149, 149], "ζ = 1/2": [56, 56, 72, 83, 83, 85, 108, 108, 108, 144, 149, 149]}}, "density_of_states": {"bin_width_cm-1": 10, "percent_of_modes": [0, 1, 3, 5, 6, 5, 4, 4, 14, 13, 20, 0, 0, 1, 17, 7]}, "mean_frequency_cm-1": 96, "mean_frequency_by_element_cm-1": {"La": 117, "Cu": 85, "In": 98}, "debye_temperature_of_the_mean_frequency_K": 185, "widest_gap_cm-1": 27, "branch_groups": [{"branches": 9, "range_cm-1": [0, 111], "kinetic_energy_percent": {"Cu": 59, "In": 30, "La": 10}}, {"branches": 3, "range_cm-1": [138, 154], "kinetic_energy_percent": {"La": 69, "Cu": 23}}], "zero_point_energy_meV_per_atom": 17.9, "vibrational_free_energy_meV_per_atom": {"50 K": 16, "100 K": 8, "200 K": -23, "298 K": -65, "600 K": -241, "1000 K": -535}, "vibrational_entropy_J_per_K_mol_atoms": {"50 K": 8.9, "100 K": 21.3, "200 K": 37.0, "298 K": 46.6, "600 K": 63.9, "1000 K": 76.6}, "isochoric_heat_capacity_J_per_K_mol_atoms": {"50 K": 13.9, "100 K": 21.0, "200 K": 23.8, "298 K": 24.4, "600 K": 24.8, "1000 K": 24.9}, "isochoric_specific_heat_at_298_K_J_per_g_K": 0.257, "mean_on_site_force_constant_N_per_m": {"La": 130, "Cu": 31, "In": 69}, "rms_displacement_along_one_axis_at_298_K_Å": null, "rms_displacement_along_one_axis_at_0_K_Å": null}, "ground_state": {"method": "r²SCAN", "program": "dft", "energy_above_hull_meV_per_atom": 68, "magnetic_order": "none"}, "notes_on_the_results": {"notes": ["The mode of 7 cm⁻¹ at X is within the calculation's noise of zero, and so might be imaginary.", "The zone's boundary is listed only where a wave doubles the cell. The softest mode there has 71% of its kinetic energy on Cu and 29% on La, and moves the atoms mostly across the wavevector. Cu moves furthest.", "A mode at Γ or on the zone's boundary is too soft, beside the calculation's noise, to be sure of its frequency or that it's real, so the displacements are unsettled and may be far off, and the sums at 50 to 200 K are less sure than the rest.", "The remaining notes are on the crystal's structure and ground state.", "Another structure of this formula, one from Alexandria in space group Pmma, lies 32 meV per atom below the crystal."]}, "run_times": {"this_property": ["r²SCAN single point, 2 runs (4 atoms): 10 s (12×12×12 k-mesh) and 13 s (16×16×16 k-mesh) on 4 vCPUs (AMD EPYC).", "r²SCAN single point, 13 runs: from 19 s (4 atoms, 12×12×12 k-mesh) to 92 s (8 atoms, 2,048 k-points) on 16 vCPUs, summing to 12 min.", "phonopy, phonon spectrum and thermal properties from given force constants (4 atoms): 1 s on 4 vCPUs (Intel Xeon).", "phonopy, phonon density of states from given force constants (4 atoms): 1 s on 4 vCPUs (Intel Xeon).", "phonopy, phonon dispersion from given force constants (4 atoms): 2 s on 4 vCPUs (AMD EPYC).", "Together these used 3.4 vCPU-hours."]}}